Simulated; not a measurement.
{"material": "amorphous Al₀.₈In₀.₂O₁.₅ on 4H-SiC", "family": "amorphous insulators on GaN and silicon carbide", "design": {"channel": "4H-SiC", "host": "Al", "guest": "In", "share": 0.2, "nitrogen": 0}, "what": "one periodic stack of amorphous Al₀.₈In₀.₂O₁.₅ and 4H-SiC(0001), with two interfaces", "formula": "Al37In9C120H24O81Si120", "method": "Quenched from the melt with the learned potential PET-MAD, and partly relaxed in r²SCAN with the channel's inner planes held. The barriers use this stack's line-up, HSE06 edges for the channel, and dielectric-dependent PBE0 edges for the vibrating glass. The channel is two mirrored halves, whose backs are capped with hydrogen and face each other across a gap.", "check_against_measurements": {"summary": "Barriers for holes were compared with 18 photoemission values from three groups, mostly of simple oxides on GaN. A change of insulator within one group's values was 0.63 eV off, against 1.03 eV for predicting no change, but among the metal oxides alone it was hardly better than predicting no change. Barriers for electrons failed the same check (1.6 eV off, no better than no change), and oxynitrides, the interface's own dipole and the other properties are unchecked.", "properties": {"barrier for holes": {"bar": "missed, with an error in a change of 0.63 eV, where 0.5 was allowed and predicting no change gives 1.03", "least_change_taken_as_resolved": "0.65 eV"}}, "failed": {"barrier for electrons": "an error in a change of 1.63 eV, against a bar of 0.50 and 1.60 for predicting no change"}}, "known_limit": "Against 12 measured cases on GaN and SiC, ten of this method's conduction edges were within about 0.8 eV, as often high as low. MgO's was about 3 eV too low, and that of an oxide of Al and Ti 1.5 eV too high. So a change in the barrier for electrons between insulators was no better than predicting none.", "caveats": ["By our own rule, a cell is partly crystallised if its cations' strongest Bragg peak is over half a perfect crystal's. Glassy ones have 0.15 to 0.4 of it, and some lie between.", "The hybrid's gaps of these glasses can miss those of real films by about 2 eV either way. Silica's is 9.9 eV against a measured 8.9 (Afanas'ev and Stesmans, 2000), and MgO's barriers on GaN are 2.3 eV for holes and 0.1 for electrons, against a measured 1.2 and 2.8 (Supardan and colleagues, 2019)."], "against_photoemission": "This very pair wasn't compared. In the check's Al₂O₃ on 4H-SiC, the insulator's conduction edge over the channel's valence edge is 0.82 eV below one group's measured value, and the barrier for holes is 0.71 eV above one group's measured value. This design may miss by another amount.", "quench_ps": 13.8, "partly_crystallised": false, "strongest_bragg_peak_of_the_cations": 0.175, "barriers_ev": {"electrons": 0.046, "holes": 2.39}, "r2scan_gap_at_one_k_point_ev": 2.581, "largest_force_left_ev_angstrom": 0.134, "structure_from_learned_potential": {"lattice_angstrom": [[9.228, 5.328, 0.0], [-9.228, 5.328, 0.0], [0.0, 0.0, 45.328]], "sites_fractional": [["Si", 0.9983, 0.5029, 0.6054], ["Si", 0.1618, 0.8363, 0.6049], ["Si", 0.995, 0.0072, 0.607], ["Si", 0.1692, 0.3382, 0.6041], ["Si", 0.3334, 0.6695, 0.6049], ["Si", 0.3321, 0.1668, 0.604], ["Si", 0.5008, 0.5011, 0.6038], ["Si", 0.6603, 0.8339, 0.6063], ["Si", 0.501, 0.0041, 0.6023], ["Si", 0.6681, 0.338, 0.6048], ["Si", 0.8335, 0.674, 0.6052], ["Si", 0.8319, 0.1691, 0.6034], ["C", 0.166, 0.67, 0.5916], ["C", 0.331, 0.0005, 0.5907], ["C", 0.1644, 0.1683, 0.5914], ["C", 0.3345, 0.5035, 0.5904], ["C", 0.4979, 0.8352, 0.5905], ["C", 0.4997, 0.3338, 0.5905], ["C", 0.6653, 0.6696, 0.5913], ["C", 0.8291, 0.0002, 0.5915], ["C", 0.6678, 0.1718, 0.5898], ["C", 0.8331, 0.5055, 0.5914], ["C", 0.9983, 0.8409, 0.5917], ["C", 0.0011, 0.3361, 0.5911], ["Si", 0.1666, 0.6673, 0.5495], ["Si", 0.3326, 0.9998, 0.5489], ["Si", 0.1657, 0.1665, 0.5493], ["Si", 0.3335, 0.5006, 0.5489], ["Si", 0.4997, 0.8332, 0.549], ["Si", 0.5001, 0.3333, 0.5489], ["Si", 0.6664, 0.6672, 0.5494], ["Si", 0.8325, 0.9993, 0.5494], ["Si", 0.667, 0.1678, 0.5485], ["Si", 0.8332, 0.5011, 0.5494], ["Si", 0.9995, 0.835, 0.5495], ["Si", 0.0004, 0.3339, 0.5492], ["C", 0.1667, 0.5, 0.5353], ["C", 0.3333, 0.8333, 0.5353], ["C", 0.1667, 1.0, 0.5353], ["C", 0.3333, 0.3333, 0.5353], ["C", 0.5, 0.6667, 0.5353], ["C", 0.5, 0.1667, 0.5353], ["C", 0.6667, 0.5, 0.5353], ["C", 0.8333, 0.8333, 0.5353], ["C", 0.6667, 1.0, 0.5353], ["C", 0.8333, 0.3333, 0.5353], ["C", 0.0, 0.6667, 0.5353], ["C", 0.0, 0.1667, 0.5353], ["Si", 0.1667, 0.5, 0.4935], ["Si", 0.3333, 0.8333, 0.4935], ["Si", 0.1667, 1.0, 0.4935], ["Si", 0.3333, 0.3333, 0.4935], ["Si", 0.5, 0.6667, 0.4935], ["Si", 0.5, 0.1667, 0.4935], ["Si", 0.6667, 0.5, 0.4935], ["Si", 0.8333, 0.8333, 0.4935], ["Si", 0.6667, 1.0, 0.4935], ["Si", 0.8333, 0.3333, 0.4935], ["Si", 0.0, 0.6667, 0.4935], ["Si", 0.0, 0.1667, 0.4935], ["C", 0.1667, 0.6667, 0.4796], ["C", 0.3333, 0.0, 0.4796], ["C", 0.1667, 0.1667, 0.4796], ["C", 0.3333, 0.5, 0.4796], ["C", 0.5, 0.8333, 0.4796], ["C", 0.5, 0.3333, 0.4796], ["C", 0.6667, 0.6667, 0.4796], ["C", 0.8333, 0.0, 0.4796], ["C", 0.6667, 0.1667, 0.4796], ["C", 0.8333, 0.5, 0.4796], ["C", 0.0, 0.8333, 0.4796], ["C", 0.0, 0.3333, 0.4796], ["Si", 0.1667, 0.6667, 0.4379], ["Si", 0.3333, 0.0, 0.4379], ["Si", 0.1667, 0.1667, 0.4379], ["Si", 0.3333, 0.5, 0.4379], ["Si", 0.5, 0.8333, 0.4379], ["Si", 0.5, 0.3333, 0.4379], ["Si", 0.6667, 0.6667, 0.4379], ["Si", 0.8333, 0.0, 0.4379], ["Si", 0.6667, 0.1667, 0.4379], ["Si", 0.8333, 0.5, 0.4379], ["Si", 0.0, 0.8333, 0.4379], ["Si", 0.0, 0.3333, 0.4379], ["C", 1.0, 0.5, 0.4242], ["C", 0.1667, 0.8333, 0.4242], ["C", 0.0, 0.0, 0.4242], ["C", 0.1667, 0.3333, 0.4242], ["C", 0.3333, 0.6667, 0.4242], ["C", 0.3333, 0.1667, 0.4242], ["C", 0.5, 0.5, 0.4242], ["C", 0.6667, 0.8333, 0.4242], ["C", 0.5, 1.0, 0.4242], ["C", 0.6667, 0.3333, 0.4242], ["C", 0.8333, 0.6667, 0.4242], ["C", 0.8333, 0.1667, 0.4242], ["Si", 1.0, 0.5, 0.3824], ["Si", 0.1667, 0.8333, 0.3824], ["Si", 0.0, 0.0, 0.3824], ["Si", 0.1667, 0.3333, 0.3824], ["Si", 0.3333, 0.6667, 0.3824], ["Si", 0.3333, 0.1667, 0.3824], ["Si", 0.5, 0.5, 0.3824], ["Si", 0.6667, 0.8333, 0.3824], ["Si", 0.5, 1.0, 0.3824], ["Si", 0.6667, 0.3333, 0.3824], ["Si", 0.8333, 0.6667, 0.3824], ["Si", 0.8333, 0.1667, 0.3824], ["C", 0.1667, 0.6667, 0.3685], ["C", 0.3333, 0.0, 0.3685], ["C", 0.1667, 0.1667, 0.3685], ["C", 0.3333, 0.5, 0.3685], ["C", 0.5, 0.8333, 0.3685], ["C", 0.5, 0.3333, 0.3685], ["C", 0.6667, 0.6667, 0.3685], ["C", 0.8333, 0.0, 0.3685], ["C", 0.6667, 0.1667, 0.3685], ["C", 0.8333, 0.5, 0.3685], ["C", 0.0, 0.8333, 0.3685], ["C", 0.0, 0.3333, 0.3685], ["H", 0.1667, 0.6667, 0.3449], ["H", 0.3333, 0.0, 0.3449], ["H", 0.1667, 0.1667, 0.3449], ["H", 0.3333, 0.5, 0.3449], ["H", 0.5, 0.8333, 0.3449], ["H", 0.5, 0.3333, 0.3449], ["H", 0.6667, 0.6667, 0.3449], ["H", 0.8333, 0.0, 0.3449], ["H", 0.6667, 0.1667, 0.3449], ["H", 0.8333, 0.5, 0.3449], ["H", 0.0, 0.8333, 0.3449], ["H", 0.0, 0.3333, 0.3449], ["Si", 0.0051, 0.5064, 0.9991], ["Si", 0.1757, 0.8386, 0.9997], ["Si", 0.0023, 0.0086, 0.998], ["Si", 0.1708, 0.3385, 0.9993], ["Si", 0.3374, 0.671, 0.0001], ["Si", 0.3361, 0.1665, 0.0006], ["Si", 0.4974, 0.5022, 0.0008], ["Si", 0.6719, 0.8391, 0.9998], ["Si", 0.5077, 0.0065, 0.0016], ["Si", 0.6658, 0.3398, 0.9983], ["Si", 0.8406, 0.6705, 0.9979], ["Si", 0.8346, 0.1703, 0.0037], ["C", 0.1707, 0.6715, 0.0141], ["C", 0.3384, 0.0022, 0.0146], ["C", 0.1702, 0.1712, 0.0131], ["C", 0.3336, 0.5038, 0.0141], ["C", 0.5045, 0.8371, 0.0138], ["C", 0.5002, 0.3364, 0.014], ["C", 0.6703, 0.6698, 0.0122], ["C", 0.8357, 0.002, 0.0149], ["C", 0.6686, 0.1744, 0.0145], ["C", 0.8357, 0.5024, 0.0127], ["C", 0.0064, 0.8405, 0.0116], ["C", 0.0046, 0.3385, 0.0137], ["Si", 0.1672, 0.6675, 0.0555], ["Si", 0.3338, 0.9999, 0.056], ["Si", 0.167, 0.1674, 0.0551], ["Si", 0.3328, 0.5002, 0.0557], ["Si", 0.5007, 0.8338, 0.0556], ["Si", 0.5001, 0.3339, 0.0555], ["Si", 0.6677, 0.6673, 0.0549], ["Si", 0.8338, 0.9995, 0.0559], ["Si", 0.6666, 0.1685, 0.056], ["Si", 0.8336, 0.5002, 0.0548], ["Si", 0.0012, 0.8347, 0.0545], ["Si", 0.0014, 0.3348, 0.0555], ["C", 0.1667, 0.5, 0.0693], ["C", 0.3333, 0.8333, 0.0693], ["C", 0.1667, 1.0, 0.0693], ["C", 0.3333, 0.3333, 0.0693], ["C", 0.5, 0.6667, 0.0693], ["C", 0.5, 0.1667, 0.0693], ["C", 0.6667, 0.5, 0.0693], ["C", 0.8333, 0.8333, 0.0693], ["C", 0.6667, 1.0, 0.0693], ["C", 0.8333, 0.3333, 0.0693], ["C", 0.0, 0.6667, 0.0693], ["C", 0.0, 0.1667, 0.0693], ["Si", 0.1667, 0.5, 0.1111], ["Si", 0.3333, 0.8333, 0.1111], ["Si", 0.1667, 1.0, 0.1111], ["Si", 0.3333, 0.3333, 0.1111], ["Si", 0.5, 0.6667, 0.1111], ["Si", 0.5, 0.1667, 0.1111], ["Si", 0.6667, 0.5, 0.1111], ["Si", 0.8333, 0.8333, 0.1111], ["Si", 0.6667, 1.0, 0.1111], ["Si", 0.8333, 0.3333, 0.1111], ["Si", 0.0, 0.6667, 0.1111], ["Si", 0.0, 0.1667, 0.1111], ["C", 0.1667, 0.6667, 0.125], ["C", 0.3333, 0.0, 0.125], ["C", 0.1667, 0.1667, 0.125], ["C", 0.3333, 0.5, 0.125], ["C", 0.5, 0.8333, 0.125], ["C", 0.5, 0.3333, 0.125], ["C", 0.6667, 0.6667, 0.125], ["C", 0.8333, 0.0, 0.125], ["C", 0.6667, 0.1667, 0.125], ["C", 0.8333, 0.5, 0.125], ["C", 0.0, 0.8333, 0.125], ["C", 0.0, 0.3333, 0.125], ["Si", 0.1667, 0.6667, 0.1667], ["Si", 0.3333, 0.0, 0.1667], ["Si", 0.1667, 0.1667, 0.1667], ["Si", 0.3333, 0.5, 0.1667], ["Si", 0.5, 0.8333, 0.1667], ["Si", 0.5, 0.3333, 0.1667], ["Si", 0.6667, 0.6667, 0.1667], ["Si", 0.8333, 0.0, 0.1667], ["Si", 0.6667, 0.1667, 0.1667], ["Si", 0.8333, 0.5, 0.1667], ["Si", 0.0, 0.8333, 0.1667], ["Si", 0.0, 0.3333, 0.1667], ["C", 1.0, 0.5, 0.1804], ["C", 0.1667, 0.8333, 0.1804], ["C", 0.0, 0.0, 0.1804], ["C", 0.1667, 0.3333, 0.1804], ["C", 0.3333, 0.6667, 0.1804], ["C", 0.3333, 0.1667, 0.1804], ["C", 0.5, 0.5, 0.1804], ["C", 0.6667, 0.8333, 0.1804], ["C", 0.5, 1.0, 0.1804], ["C", 0.6667, 0.3333, 0.1804], ["C", 0.8333, 0.6667, 0.1804], ["C", 0.8333, 0.1667, 0.1804], ["Si", 1.0, 0.5, 0.2222], ["Si", 0.1667, 0.8333, 0.2222], ["Si", 0.0, 0.0, 0.2222], ["Si", 0.1667, 0.3333, 0.2222], ["Si", 0.3333, 0.6667, 0.2222], ["Si", 0.3333, 0.1667, 0.2222], ["Si", 0.5, 0.5, 0.2222], ["Si", 0.6667, 0.8333, 0.2222], ["Si", 0.5, 1.0, 0.2222], ["Si", 0.6667, 0.3333, 0.2222], ["Si", 0.8333, 0.6667, 0.2222], ["Si", 0.8333, 0.1667, 0.2222], ["C", 0.1667, 0.6667, 0.2361], ["C", 0.3333, 0.0, 0.2361], ["C", 0.1667, 0.1667, 0.2361], ["C", 0.3333, 0.5, 0.2361], ["C", 0.5, 0.8333, 0.2361], ["C", 0.5, 0.3333, 0.2361], ["C", 0.6667, 0.6667, 0.2361], ["C", 0.8333, 0.0, 0.2361], ["C", 0.6667, 0.1667, 0.2361], ["C", 0.8333, 0.5, 0.2361], ["C", 0.0, 0.8333, 0.2361], ["C", 0.0, 0.3333, 0.2361], ["H", 0.1667, 0.6667, 0.2597], ["H", 0.3333, 0.0, 0.2597], ["H", 0.1667, 0.1667, 0.2597], ["H", 0.3333, 0.5, 0.2597], ["H", 0.5, 0.8333, 0.2597], ["H", 0.5, 0.3333, 0.2597], ["H", 0.6667, 0.6667, 0.2597], ["H", 0.8333, 0.0, 0.2597], ["H", 0.6667, 0.1667, 0.2597], ["H", 0.8333, 0.5, 0.2597], ["H", 0.0, 0.8333, 0.2597], ["H", 0.0, 0.3333, 0.2597], ["O", 0.8603, 0.4978, 0.9029], ["Al", 0.9818, 0.1762, 0.9456], ["In", 0.9872, 0.8816, 0.6764], ["In", 0.1341, 0.4905, 0.6693], ["Al", 0.018, 0.2025, 0.7865], ["O", 0.6174, 0.9343, 0.7383], ["O", 0.911, 0.1213, 0.7536], ["O", 0.1953, 0.3512, 0.7771], ["O", 0.6512, 0.4127, 0.7067], ["O", 0.9937, 0.4986, 0.6407], ["O", 0.4748, 0.2745, 0.7455], ["O", 0.6244, 0.0978, 0.8695], ["O", 0.3734, 0.3398, 0.6927], ["Al", 0.336, 0.2946, 0.7663], ["Al", 0.9913, 0.7426, 0.8262], ["O", 0.1413, 0.6619, 0.6977], ["Al", 0.217, 0.7593, 0.7797], ["O", 0.1859, 0.0542, 0.8788], ["Al", 0.2631, 0.3707, 0.9257], ["Al", 0.4745, 0.2621, 0.707], ["O", 0.978, 0.771, 0.9063], ["Al", 0.1846, 0.6669, 0.9465], ["O", 0.3281, 0.5777, 0.6956], ["O", 0.3358, 0.6704, 0.9639], ["O", 0.5827, 0.6489, 0.6904], ["O", 0.8698, 0.971, 0.7], ["O", 0.093, 0.2391, 0.912], ["Al", 0.7623, 0.8292, 0.8579], ["O", 0.1446, 0.8706, 0.8063], ["O", 0.661, 0.183, 0.7391], ["Al", 0.4375, 0.5148, 0.7118], ["Al", 0.7625, 0.2611, 0.8047], ["Al", 0.2253, 0.9656, 0.7363], ["O", 0.8544, 0.6732, 0.9628], ["O", 0.6408, 0.8264, 0.642], ["In", 0.5155, 0.8638, 0.8192], ["O", 0.5111, 0.0211, 0.6384], ["O", 0.3932, 0.9019, 0.788], ["O", 0.4589, 0.3012, 0.8624], ["Al", 0.9409, 0.1666, 0.8878], ["Al", 0.6861, 0.3626, 0.7434], ["O", 0.9961, 0.0333, 0.9627], ["Al", 0.8856, 0.104, 0.6721], ["O", 0.2132, 0.844, 0.9625], ["O", 0.7515, 0.7905, 0.7615], ["O", 0.6464, 0.3465, 0.9623], ["Al", 0.4884, 0.9506, 0.8881], ["In", 0.7567, 0.3115, 0.8768], ["Al", 0.6779, 0.0157, 0.9438], ["O", 0.1922, 0.6033, 0.7999], ["O", 0.818, 0.1651, 0.6397], ["O", 0.4746, 0.4921, 0.9647], ["O", 0.1601, 0.3327, 0.9621], ["In", 0.0928, 0.4645, 0.8344], ["O", 0.8893, 0.9866, 0.8789], ["O", 0.521, 0.0195, 0.9645], ["O", 0.1519, 0.8478, 0.641], ["Al", 0.4949, 0.7267, 0.6673], ["In", 0.7111, 0.5633, 0.674], ["O", 0.7008, 0.8394, 0.8235], ["O", 0.5697, 0.5107, 0.8137], ["Al", 0.4105, 0.3773, 0.8335], ["O", 0.8398, 0.6944, 0.6411], ["O", 0.1128, 0.7817, 0.749], ["O", 0.3183, 0.4796, 0.8464], ["O", 0.0107, 0.282, 0.689], ["Al", 0.5386, 0.3992, 0.9421], ["O", 0.4939, 0.4836, 0.6404], ["Al", 0.0302, 0.646, 0.8888], ["Al", 0.6608, 0.7064, 0.7942], ["Al", 0.5421, 0.0135, 0.7644], ["Al", 0.0146, 0.9203, 0.8826], ["O", 0.8974, 0.6942, 0.7006], ["O", 0.412, 0.482, 0.7491], ["O", 0.6719, 0.3316, 0.6413], ["O", 0.4773, 0.679, 0.7931], ["O", 0.3376, 0.2396, 0.805], ["O", 0.1938, 0.9848, 0.6984], ["Al", 0.3579, 0.1766, 0.8893], ["Al", 0.6598, 0.1736, 0.6577], ["O", 0.4035, 0.0448, 0.9086], ["In", 0.3268, 0.957, 0.6672], ["O", 0.9147, 0.8012, 0.8533], ["O", 0.3963, 0.9687, 0.7335], ["O", 0.6501, 0.0789, 0.7973], ["O", 0.3397, 0.6649, 0.6413], ["Al", 0.1776, 0.0533, 0.7996], ["O", 0.9806, 0.0248, 0.6441], ["O", 0.2835, 0.6692, 0.7504], ["O", 0.8263, 0.1236, 0.9189], ["O", 0.449, 0.8527, 0.6886], ["O", 0.6721, 0.8556, 0.9631], ["O", 0.3423, 0.1461, 0.9651], ["O", 0.6066, 0.7125, 0.8787], ["O", 0.7125, 0.3688, 0.7816], ["Al", 0.3368, 0.3283, 0.6548], ["O", 0.9569, 0.3123, 0.8671], ["O", 0.0278, 0.5282, 0.9635], ["O", 0.3293, 0.171, 0.6406], ["O", 0.9433, 0.3021, 0.8035], ["O", 0.841, 0.6553, 0.8035], ["O", 0.1901, 0.3455, 0.6409], ["O", 0.7539, 0.371, 0.8339], ["Al", 0.313, 0.5542, 0.7747], ["O", 0.8277, 0.1607, 0.968], ["Al", 0.5658, 0.0249, 0.7107], ["Al", 0.7142, 0.479, 0.8105], ["Al", 0.3633, 0.0127, 0.9468], ["In", 0.5545, 0.6952, 0.9284], ["O", 0.04, 0.6332, 0.8501], ["Al", 0.8337, 0.6233, 0.926], ["In", 0.8893, 0.2653, 0.7263], ["O", 0.3822, 0.2996, 0.9196], ["O", 0.6498, 0.5594, 0.9217], ["O", 0.4174, 0.7973, 0.8621], ["O", 0.1785, 0.6768, 0.9091], ["O", 0.2111, 0.0888, 0.76], ["O", 0.7281, 0.1148, 0.6883], ["Al", 0.4156, 0.6264, 0.8718], ["Al", 0.002, 0.644, 0.722], ["O", 0.5484, 0.89, 0.918], ["Al", 0.3123, 0.7223, 0.7143], ["Al", 0.7877, 0.9346, 0.739], ["O", 0.0363, 0.0808, 0.8084], ["O", 0.3554, 0.5437, 0.9083], ["O", 0.5077, 0.1391, 0.6867], ["O", 0.8907, 0.4608, 0.7342]]}, "structure_after_r2scan": {"lattice_angstrom": [[9.228, 5.328, 0.0], [-9.228, 5.328, 0.0], [0.0, 0.0, 45.328]], "sites_fractional": [["Si", 0.9971, 0.4983, 0.6059], ["Si", 0.1603, 0.8321, 0.6049], ["Si", 0.9935, 0.0021, 0.6067], ["Si", 0.1672, 0.3335, 0.6037], ["Si", 0.3319, 0.6646, 0.6049], ["Si", 0.3308, 0.1626, 0.6039], ["Si", 0.4987, 0.497, 0.6036], ["Si", 0.6588, 0.8286, 0.6062], ["Si", 0.4985, 0.9982, 0.6022], ["Si", 0.666, 0.3317, 0.6051], ["Si", 0.8316, 0.6686, 0.6053], ["Si", 0.8301, 0.1641, 0.6034], ["C", 0.1644, 0.6659, 0.5918], ["C", 0.3296, 0.9967, 0.5906], ["C", 0.1631, 0.1642, 0.5912], ["C", 0.3328, 0.4994, 0.5902], ["C", 0.4966, 0.8307, 0.5903], ["C", 0.499, 0.3303, 0.5906], ["C", 0.6641, 0.6652, 0.5912], ["C", 0.8278, 0.996, 0.5914], ["C", 0.6657, 0.1668, 0.5899], ["C", 0.8315, 0.5005, 0.5918], ["C", 0.9965, 0.836, 0.5917], ["C", 0.9991, 0.332, 0.5912], ["Si", 0.1664, 0.6666, 0.5496], ["Si", 0.3323, 0.9992, 0.5489], ["Si", 0.1654, 0.1657, 0.5493], ["Si", 0.3333, 0.5001, 0.5488], ["Si", 0.4994, 0.8324, 0.549], ["Si", 0.5002, 0.3328, 0.549], ["Si", 0.6662, 0.6665, 0.5494], ["Si", 0.8322, 0.9986, 0.5494], ["Si", 0.6667, 0.1671, 0.5486], ["Si", 0.8329, 0.5001, 0.5496], ["Si", 0.9992, 0.8342, 0.5495], ["Si", 0.0001, 0.3332, 0.5492], ["C", 0.1667, 0.5, 0.5353], ["C", 0.3333, 0.8333, 0.5353], ["C", 0.1667, 1.0, 0.5353], ["C", 0.3333, 0.3333, 0.5353], ["C", 0.5, 0.6667, 0.5353], ["C", 0.5, 0.1667, 0.5353], ["C", 0.6667, 0.5, 0.5353], ["C", 0.8333, 0.8333, 0.5353], ["C", 0.6667, 1.0, 0.5353], ["C", 0.8333, 0.3333, 0.5353], ["C", 0.0, 0.6667, 0.5353], ["C", 0.0, 0.1667, 0.5353], ["Si", 0.1667, 0.5, 0.4935], ["Si", 0.3333, 0.8333, 0.4935], ["Si", 0.1667, 1.0, 0.4935], ["Si", 0.3333, 0.3333, 0.4935], ["Si", 0.5, 0.6667, 0.4935], ["Si", 0.5, 0.1667, 0.4935], ["Si", 0.6667, 0.5, 0.4935], ["Si", 0.8333, 0.8333, 0.4935], ["Si", 0.6667, 1.0, 0.4935], ["Si", 0.8333, 0.3333, 0.4935], ["Si", 0.0, 0.6667, 0.4935], ["Si", 0.0, 0.1667, 0.4935], ["C", 0.1667, 0.6667, 0.4796], ["C", 0.3333, 0.0, 0.4796], ["C", 0.1667, 0.1667, 0.4796], ["C", 0.3333, 0.5, 0.4796], ["C", 0.5, 0.8333, 0.4796], ["C", 0.5, 0.3333, 0.4796], ["C", 0.6667, 0.6667, 0.4796], ["C", 0.8333, 0.0, 0.4796], ["C", 0.6667, 0.1667, 0.4796], ["C", 0.8333, 0.5, 0.4796], ["C", 0.0, 0.8333, 0.4796], ["C", 0.0, 0.3333, 0.4796], ["Si", 0.1667, 0.6667, 0.4379], ["Si", 0.3333, 0.0, 0.4379], ["Si", 0.1667, 0.1667, 0.4379], ["Si", 0.3333, 0.5, 0.4379], ["Si", 0.5, 0.8333, 0.4379], ["Si", 0.5, 0.3333, 0.4379], ["Si", 0.6667, 0.6667, 0.4379], ["Si", 0.8333, 0.0, 0.4379], ["Si", 0.6667, 0.1667, 0.4379], ["Si", 0.8333, 0.5, 0.4379], ["Si", 0.0, 0.8333, 0.4379], ["Si", 0.0, 0.3333, 0.4379], ["C", 1.0, 0.5, 0.4242], ["C", 0.1667, 0.8333, 0.4242], ["C", 0.0, 0.0, 0.4242], ["C", 0.1667, 0.3333, 0.4242], ["C", 0.3333, 0.6667, 0.4242], ["C", 0.3333, 0.1667, 0.4242], ["C", 0.5, 0.5, 0.4242], ["C", 0.6667, 0.8333, 0.4242], ["C", 0.5, 1.0, 0.4242], ["C", 0.6667, 0.3333, 0.4242], ["C", 0.8333, 0.6667, 0.4242], ["C", 0.8333, 0.1667, 0.4242], ["Si", 1.0, 0.5, 0.3824], ["Si", 0.1667, 0.8333, 0.3824], ["Si", 0.0, 0.0, 0.3824], ["Si", 0.1667, 0.3333, 0.3824], ["Si", 0.3333, 0.6667, 0.3824], ["Si", 0.3333, 0.1667, 0.3824], ["Si", 0.5, 0.5, 0.3824], ["Si", 0.6667, 0.8333, 0.3824], ["Si", 0.5, 1.0, 0.3824], ["Si", 0.6667, 0.3333, 0.3824], ["Si", 0.8333, 0.6667, 0.3824], ["Si", 0.8333, 0.1667, 0.3824], ["C", 0.1667, 0.6667, 0.3685], ["C", 0.3333, 0.0, 0.3685], ["C", 0.1667, 0.1667, 0.3685], ["C", 0.3333, 0.5, 0.3685], ["C", 0.5, 0.8333, 0.3685], ["C", 0.5, 0.3333, 0.3685], ["C", 0.6667, 0.6667, 0.3685], ["C", 0.8333, 0.0, 0.3685], ["C", 0.6667, 0.1667, 0.3685], ["C", 0.8333, 0.5, 0.3685], ["C", 0.0, 0.8333, 0.3685], ["C", 0.0, 0.3333, 0.3685], ["H", 0.1667, 0.6667, 0.3449], ["H", 0.3333, 0.0, 0.3449], ["H", 0.1667, 0.1667, 0.3449], ["H", 0.3333, 0.5, 0.3449], ["H", 0.5, 0.8333, 0.3449], ["H", 0.5, 0.3333, 0.3449], ["H", 0.6667, 0.6667, 0.3449], ["H", 0.8333, 0.0, 0.3449], ["H", 0.6667, 0.1667, 0.3449], ["H", 0.8333, 0.5, 0.3449], ["H", 0.0, 0.8333, 0.3449], ["H", 0.0, 0.3333, 0.3449], ["Si", 0.0036, 0.5026, 0.9993], ["Si", 0.1739, 0.8351, 0.0001], ["Si", 0.001, 0.004, 0.9982], ["Si", 0.1688, 0.3338, 0.9986], ["Si", 0.3367, 0.6675, 0.0005], ["Si", 0.3363, 0.1644, 0.0006], ["Si", 0.4955, 0.4973, 0.0008], ["Si", 0.6704, 0.8347, 0.0003], ["Si", 0.5071, 0.003, 0.0018], ["Si", 0.6652, 0.3362, 0.9984], ["Si", 0.8385, 0.6665, 0.9973], ["Si", 0.8336, 0.1672, 0.0028], ["C", 0.1698, 0.6684, 0.0143], ["C", 0.3376, 0.9996, 0.0146], ["C", 0.1698, 0.1679, 0.0129], ["C", 0.3321, 0.4999, 0.014], ["C", 0.5035, 0.8342, 0.0141], ["C", 0.4999, 0.3334, 0.0142], ["C", 0.6687, 0.6656, 0.0121], ["C", 0.8349, 0.9995, 0.0148], ["C", 0.6686, 0.1715, 0.0143], ["C", 0.8348, 0.4999, 0.0127], ["C", 0.0042, 0.8362, 0.0115], ["C", 0.0033, 0.335, 0.0133], ["Si", 0.167, 0.667, 0.0556], ["Si", 0.3338, 0.9996, 0.0559], ["Si", 0.1671, 0.167, 0.055], ["Si", 0.3323, 0.4993, 0.0556], ["Si", 0.5004, 0.8333, 0.0557], ["Si", 0.5, 0.3333, 0.0555], ["Si", 0.6673, 0.6664, 0.0548], ["Si", 0.8337, 0.9993, 0.0558], ["Si", 0.6668, 0.1681, 0.0558], ["Si", 0.8333, 0.4997, 0.0547], ["Si", 0.0007, 0.8339, 0.0545], ["Si", 0.0011, 0.334, 0.0553], ["C", 0.1667, 0.5, 0.0693], ["C", 0.3333, 0.8333, 0.0693], ["C", 0.1667, 1.0, 0.0693], ["C", 0.3333, 0.3333, 0.0693], ["C", 0.5, 0.6667, 0.0693], ["C", 0.5, 0.1667, 0.0693], ["C", 0.6667, 0.5, 0.0693], ["C", 0.8333, 0.8333, 0.0693], ["C", 0.6667, 1.0, 0.0693], ["C", 0.8333, 0.3333, 0.0693], ["C", 0.0, 0.6667, 0.0693], ["C", 0.0, 0.1667, 0.0693], ["Si", 0.1667, 0.5, 0.1111], ["Si", 0.3333, 0.8333, 0.1111], ["Si", 0.1667, 1.0, 0.1111], ["Si", 0.3333, 0.3333, 0.1111], ["Si", 0.5, 0.6667, 0.1111], ["Si", 0.5, 0.1667, 0.1111], ["Si", 0.6667, 0.5, 0.1111], ["Si", 0.8333, 0.8333, 0.1111], ["Si", 0.6667, 1.0, 0.1111], ["Si", 0.8333, 0.3333, 0.1111], ["Si", 0.0, 0.6667, 0.1111], ["Si", 0.0, 0.1667, 0.1111], ["C", 0.1667, 0.6667, 0.125], ["C", 0.3333, 0.0, 0.125], ["C", 0.1667, 0.1667, 0.125], ["C", 0.3333, 0.5, 0.125], ["C", 0.5, 0.8333, 0.125], ["C", 0.5, 0.3333, 0.125], ["C", 0.6667, 0.6667, 0.125], ["C", 0.8333, 0.0, 0.125], ["C", 0.6667, 0.1667, 0.125], ["C", 0.8333, 0.5, 0.125], ["C", 0.0, 0.8333, 0.125], ["C", 0.0, 0.3333, 0.125], ["Si", 0.1667, 0.6667, 0.1667], ["Si", 0.3333, 0.0, 0.1667], ["Si", 0.1667, 0.1667, 0.1667], ["Si", 0.3333, 0.5, 0.1667], ["Si", 0.5, 0.8333, 0.1667], ["Si", 0.5, 0.3333, 0.1667], ["Si", 0.6667, 0.6667, 0.1667], ["Si", 0.8333, 0.0, 0.1667], ["Si", 0.6667, 0.1667, 0.1667], ["Si", 0.8333, 0.5, 0.1667], ["Si", 0.0, 0.8333, 0.1667], ["Si", 0.0, 0.3333, 0.1667], ["C", 1.0, 0.5, 0.1804], ["C", 0.1667, 0.8333, 0.1804], ["C", 0.0, 0.0, 0.1804], ["C", 0.1667, 0.3333, 0.1804], ["C", 0.3333, 0.6667, 0.1804], ["C", 0.3333, 0.1667, 0.1804], ["C", 0.5, 0.5, 0.1804], ["C", 0.6667, 0.8333, 0.1804], ["C", 0.5, 1.0, 0.1804], ["C", 0.6667, 0.3333, 0.1804], ["C", 0.8333, 0.6667, 0.1804], ["C", 0.8333, 0.1667, 0.1804], ["Si", 1.0, 0.5, 0.2222], ["Si", 0.1667, 0.8333, 0.2222], ["Si", 0.0, 0.0, 0.2222], ["Si", 0.1667, 0.3333, 0.2222], ["Si", 0.3333, 0.6667, 0.2222], ["Si", 0.3333, 0.1667, 0.2222], ["Si", 0.5, 0.5, 0.2222], ["Si", 0.6667, 0.8333, 0.2222], ["Si", 0.5, 1.0, 0.2222], ["Si", 0.6667, 0.3333, 0.2222], ["Si", 0.8333, 0.6667, 0.2222], ["Si", 0.8333, 0.1667, 0.2222], ["C", 0.1667, 0.6667, 0.2361], ["C", 0.3333, 0.0, 0.2361], ["C", 0.1667, 0.1667, 0.2361], ["C", 0.3333, 0.5, 0.2361], ["C", 0.5, 0.8333, 0.2361], ["C", 0.5, 0.3333, 0.2361], ["C", 0.6667, 0.6667, 0.2361], ["C", 0.8333, 0.0, 0.2361], ["C", 0.6667, 0.1667, 0.2361], ["C", 0.8333, 0.5, 0.2361], ["C", 0.0, 0.8333, 0.2361], ["C", 0.0, 0.3333, 0.2361], ["H", 0.1667, 0.6667, 0.2597], ["H", 0.3333, 0.0, 0.2597], ["H", 0.1667, 0.1667, 0.2597], ["H", 0.3333, 0.5, 0.2597], ["H", 0.5, 0.8333, 0.2597], ["H", 0.5, 0.3333, 0.2597], ["H", 0.6667, 0.6667, 0.2597], ["H", 0.8333, 0.0, 0.2597], ["H", 0.6667, 0.1667, 0.2597], ["H", 0.8333, 0.5, 0.2597], ["H", 0.0, 0.8333, 0.2597], ["H", 0.0, 0.3333, 0.2597], ["O", 0.8476, 0.4814, 0.9021], ["Al", 0.9759, 0.1616, 0.9448], ["In", 0.9876, 0.8646, 0.6755], ["In", 0.1278, 0.472, 0.6698], ["Al", 0.0115, 0.17, 0.7856], ["O", 0.6083, 0.8982, 0.7373], ["O", 0.903, 0.0838, 0.753], ["O", 0.1858, 0.3147, 0.7742], ["O", 0.6446, 0.3841, 0.7045], ["O", 0.9931, 0.4918, 0.6413], ["O", 0.4676, 0.2438, 0.7429], ["O", 0.6106, 0.0706, 0.8685], ["O", 0.3685, 0.3238, 0.6919], ["Al", 0.3368, 0.2696, 0.7653], ["Al", 0.0141, 0.736, 0.8274], ["O", 0.1437, 0.6507, 0.6972], ["Al", 0.1957, 0.71, 0.7787], ["O", 0.1906, 0.0399, 0.8754], ["Al", 0.2551, 0.3554, 0.9243], ["Al", 0.4637, 0.2378, 0.7044], ["O", 0.9676, 0.7576, 0.9042], ["Al", 0.1835, 0.662, 0.9477], ["O", 0.3255, 0.5584, 0.6953], ["O", 0.3352, 0.6656, 0.9643], ["O", 0.5814, 0.63, 0.6908], ["O", 0.8627, 0.9461, 0.6991], ["O", 0.0839, 0.2275, 0.9106], ["Al", 0.7608, 0.8167, 0.8561], ["O", 0.1658, 0.8736, 0.8105], ["O", 0.6543, 0.1485, 0.7386], ["Al", 0.4341, 0.4957, 0.7119], ["Al", 0.7422, 0.2226, 0.8014], ["Al", 0.2209, 0.9386, 0.7372], ["O", 0.8496, 0.667, 0.962], ["O", 0.639, 0.8153, 0.6419], ["In", 0.4912, 0.8297, 0.8203], ["O", 0.5062, 0.0086, 0.6384], ["O", 0.3743, 0.8516, 0.7859], ["O", 0.4968, 0.2778, 0.8629], ["Al", 0.9277, 0.1504, 0.8868], ["Al", 0.6772, 0.3281, 0.7406], ["O", 0.9945, 0.0246, 0.9628], ["Al", 0.8802, 0.0833, 0.6712], ["O", 0.2117, 0.8402, 0.9629], ["O", 0.743, 0.7585, 0.762], ["O", 0.6448, 0.3396, 0.9625], ["Al", 0.4784, 0.9251, 0.8883], ["In", 0.7183, 0.2906, 0.8748], ["Al", 0.6717, 0.001, 0.9441], ["O", 0.1743, 0.5594, 0.8005], ["O", 0.8146, 0.1556, 0.6396], ["O", 0.4687, 0.4796, 0.9648], ["O", 0.156, 0.3226, 0.9612], ["In", 0.019, 0.4357, 0.8311], ["O", 0.8931, 0.9778, 0.8753], ["O", 0.5192, 0.0124, 0.9646], ["O", 0.1491, 0.8415, 0.6411], ["Al", 0.4931, 0.7056, 0.6666], ["In", 0.7107, 0.5451, 0.6739], ["O", 0.6843, 0.8152, 0.8223], ["O", 0.6161, 0.5143, 0.8121], ["Al", 0.4533, 0.3694, 0.8334], ["O", 0.8366, 0.6843, 0.6414], ["O", 0.1043, 0.7541, 0.7492], ["O", 0.374, 0.4628, 0.8482], ["O", 0.0067, 0.2602, 0.6889], ["Al", 0.5274, 0.3806, 0.9425], ["O", 0.4891, 0.4801, 0.6402], ["Al", 0.0237, 0.6279, 0.8907], ["Al", 0.636, 0.682, 0.7933], ["Al", 0.5253, 0.9685, 0.7635], ["Al", 0.0147, 0.908, 0.8794], ["O", 0.8958, 0.6747, 0.7003], ["O", 0.4113, 0.4568, 0.7492], ["O", 0.6677, 0.3196, 0.6418], ["O", 0.4553, 0.641, 0.7933], ["O", 0.358, 0.234, 0.8048], ["O", 0.1922, 0.9631, 0.6992], ["Al", 0.3605, 0.1586, 0.8885], ["Al", 0.6544, 0.1581, 0.6579], ["O", 0.4002, 0.0301, 0.909], ["In", 0.3211, 0.9208, 0.6684], ["O", 0.9103, 0.7851, 0.8494], ["O", 0.3854, 0.9255, 0.7324], ["O", 0.6238, 0.0417, 0.7967], ["O", 0.3375, 0.6568, 0.6412], ["Al", 0.1908, 0.045, 0.8019], ["O", 0.9775, 0.0136, 0.6439], ["O", 0.2588, 0.6215, 0.7496], ["O", 0.8182, 0.094, 0.9185], ["O", 0.4495, 0.8298, 0.6881], ["O", 0.6693, 0.8466, 0.9637], ["O", 0.3494, 0.1477, 0.9648], ["O", 0.6175, 0.7094, 0.8802], ["O", 0.7031, 0.3393, 0.7787], ["Al", 0.3337, 0.3216, 0.6542], ["O", 0.9292, 0.2911, 0.8668], ["O", 0.0261, 0.5234, 0.9639], ["O", 0.3283, 0.1672, 0.6402], ["O", 0.9218, 0.2615, 0.7992], ["O", 0.9258, 0.6119, 0.7996], ["O", 0.1872, 0.3389, 0.6406], ["O", 0.7675, 0.3524, 0.8305], ["Al", 0.2938, 0.5133, 0.775], ["O", 0.8254, 0.1547, 0.967], ["Al", 0.5644, 0.9999, 0.7101], ["Al", 0.754, 0.4754, 0.8051], ["Al", 0.3625, 0.0066, 0.9474], ["In", 0.5486, 0.6807, 0.9301], ["O", 0.0473, 0.6263, 0.8529], ["Al", 0.8231, 0.6105, 0.9253], ["In", 0.8873, 0.2355, 0.7269], ["O", 0.3757, 0.2845, 0.9174], ["O", 0.6385, 0.5412, 0.9218], ["O", 0.4099, 0.7683, 0.8631], ["O", 0.1751, 0.6702, 0.9106], ["O", 0.2154, 0.0646, 0.7616], ["O", 0.7236, 0.0929, 0.6876], ["Al", 0.4277, 0.6055, 0.8723], ["Al", 0.9972, 0.6192, 0.7213], ["O", 0.5382, 0.8723, 0.9192], ["Al", 0.312, 0.7046, 0.7154], ["Al", 0.7803, 0.9011, 0.7381], ["O", 0.0435, 0.0645, 0.8092], ["O", 0.3532, 0.5302, 0.9084], ["O", 0.4999, 0.1116, 0.6868], ["O", 0.8843, 0.4316, 0.7315]]}, "definitions": "The barrier for holes is the channel's valence edge less the insulator's, and that for electrons is the insulator's conduction edge less the channel's. By our own rule, the glass's valence edge passes over one filled level for every 20 anions, which in oxides usually puts it 0.2 to 0.7 eV under the highest, and with nitrogen can put it further. Its conduction edge passes over up to as many empty levels that are spread over fewer than ten atoms.", "run_times": ["r²SCAN and HSE06 on the channel's crystal (8 atoms): 8 s on 16 vCPUs (Intel Xeon).", "melt, quench and vibrations of the glass with PET-MAD, 6 runs (125 atoms): 2,620 to 3,454 s each on 4 vCPUs (AMD EPYC).", "r²SCAN relaxation of the glass in the DFT code, 6 runs (125 atoms): 129 to 639 s each on 16 vCPUs (AMD EPYC, Intel Xeon).", "levels of the glass in the DFT code, once with HSE06 and twice with dielectric-dependent PBE0, 6 runs (125 atoms): 150 to 293 s each on 16 vCPUs (AMD EPYC, Intel Xeon).", "melt and quench of the insulator on the channel with PET-MAD, 10 runs (295 atoms): 730 to 3,241 s each on 16 vCPUs (AMD EPYC, Intel Xeon).", "r²SCAN relaxation of the stack in the DFT code, 10 runs (391 atoms): 128 to 475 s each on 16 vCPUs (AMD EPYC, Intel Xeon)."]}